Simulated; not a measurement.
{"property": "core-level binding energies and their shifts (XPS)", "surface": "bare monoclinic HfO₂(001)", "species": "Hacac (acetylacetone (enol)), after a reaction on the surface. It is split into C5H7O2 (bonded to the surface's Hf) and H (bonded to the surface's O). Within the adsorbate 1 O–H bond opened. Within the slab 1 Hf–O bond opened and 1 Hf–O bond formed.", "structure_from": "r²SCAN+rVV10 in our DFT code relaxed it, after a search with a learned potential. That search was for the whole adsorbate and met this product on the way, so other products may lie lower, and the barrier to it wasn't calculated. In that functional it lies at -4.17 eV from the clean slab and the free adsorbate.", "series": ["Core levels of the products of the adsorption of Hacac on bare HfO₂, changing its form and face", "Core levels of the products of the adsorption of Hacac on monoclinic HfO₂(001), changing how the surface is ended"], "slab": "The slab was cut from the bulk crystal, with 4 trilayers, of which the lowest is held. Its back is bare and relaxed. Here its cell has 66 O, 32 Hf, 5 C and 8 H in all, on 1.06 nm², which makes 0.95 of the added species per nm². The clean face is metastable, as a rearranged form of a slab of 96 atoms lies about 0.4 eV lower in r²SCAN+rVV10.", "definition": "A binding energy is the energy that takes one electron out of that atom's core shell, with the other electrons relaxed and the nuclei held, as in the main line of an X-ray photoelectron spectrum (XPS). It counts from the clean face's vacuum level, with the substrate's own lines held where they are on the clean face, as spectra are aligned in practice. A measured spectrum counts from the sample's Fermi level, and so lies several eV lower, so it's the distances between the lines here, the substrate's included, that compare with one. A shift is this line less the other, so that a positive one is a higher binding energy. Its initial-state part is the change in the depth of the shell's Kohn–Sham level without a hole, and its final-state part is the rest, which is negative where the hole is better screened. Satellites, multiplets and vibrations are left out.", "method": "Plane-wave PAW DFT in VASP 6.6.1, in r²SCAN, HSE06 and PBEsol, all on that one structure, with a cutoff of 450 eV, real-space projectors, Gaussian smearing of 0.05 eV, the Γ point, and the Coulomb kernel cut off across the vacuum. The PAW files are O, Hf_sv_GW, C and H. Each energy is the difference of two self-consistent total energies, with and without the hole (ΔSCF). The hole is spherical and has no spin, and the rest of the core is frozen. The runs have no spin. The electron leaves the slab. Our own classical correction turns the thin slab, with a hole in every cell, into a thick solid with one hole. It treats the hole as a charge in a layered dielectric (after Komsa and Pasquarello, Phys. Rev. Lett. 110, 095505, 2013), whose permittivity is the slab's own answer to a field in r²SCAN. With a hole the bands' fillings are held, with few or no empty bands, so VASP's warnings of too few bands and of their order are expected. The energy is minimised until a step gains under 3 meV, or for at most 16 steps (twice, if those still gain over 30), in PBEsol from the ground state's orbitals, and then in each other functional from the last one's. That aims at the state which grows out of the ground state, though where the hole pulls an empty level down, electrons can drift into it. Charges are Bader's, from critic2, and count the hole's own. They're only a rough guide to a shift, since a hole makes its atom's basin swell, and the border between two atoms of one element moves easily. So a species' gain of Bader electrons overstates what the hole draws from the slab, most of all where its atom is bonded to the surface. A bond here is a distance within about 0.4 Å of the sum of two covalent radii.", "scale": "The calculation gives only differences, so each functional is made to match one measured line of each element, which no shift depends on: O 1s at 539.9 eV in H2O gas (as given by Ozaki et al., 2016); C 1s at 290.84 eV in CH4 gas (as given by Wang and Chong, 2025); Hf 4f7/2 at 14.2 eV from the Fermi level in hafnium (as given by the X-Ray Data Booklet), with HSE06 made to match r²SCAN on HfCl4 gas instead. ", "known_errors": "Our lab check was on OH, water and small molecules on oxides, half of them on TiO₂. r²SCAN missed 14 measured shifts between two lines of one element in one sample by 0.30 eV on average, or 11% of their mean size (HSE06 by 0.31 eV and PBEsol by 0.29 eV), and by 1.1 at most, and had the right sign in 14 of the 14 of 0.2 eV or more. It missed 4 distances between lines of unlike elements by 0.34 eV on average, or 0.16% (HSE06 by 0.26 eV and PBEsol by 0.53 eV), and by 0.5 at most. That met our own marks. It had no case like this one, with such a species on this sort of substrate, so these values' errors may be larger. A transition metal's own line in a compound is less sure: r²SCAN missed 6 measured shifts of Ti, Cr, Fe and Co between gases by 0.45 eV on average, or 18% (HSE06 by 0.30 eV). The scale of Hf is set in a metallic crystal, and carries over to other materials less well. On such scales r²SCAN's binding energies of gases were off from measurements by -0.1 to +0.1 eV for Sn, -1.2 to -0.3 eV for Ti, -1.1 to -0.3 eV for Cr, +0.3 to +0.4 eV for Fe and +0.2 to +0.9 eV for Co (at most 0.3%), and no other element was tested. A distance between such a line and another element's has that error too, and shifts between like compounds should be surer. On the molecules by which we chose the PAW files, r²SCAN's shifts differed on average from those of all-electron PySCF, whose whole core relaxes, by 0.03 eV for O (2%; 8 molecules; 0.05 eV in the final-state part alone), 0.05 eV for C (1%; 10 molecules; 0.03 eV in the final-state part alone) and 0.04 eV for Hf (2%; 3 molecules; 0.25 eV in the final-state part alone). In tests on a few insulators and semiconductors, a line moved by 0.03 eV on average and 0.16 at most with the holes twice as far apart, at the same coverage (21 holes, in PBEsol); by 0.03 eV on average and 0.10 at most with a thicker slab (9 holes, in PBEsol); by 0.01 eV on average and 0.08 at most with a finer k-mesh (15 holes, in PBEsol); by 0.03 eV on average and 0.13 at most with a cutoff of 600 eV and exact projectors (9 holes, in r²SCAN). Between our thin slabs of one compound, the distance of the substrate's own lines from each other varies by up to about 0.4 eV (0.7 in SrTiO₃). No shift of a surface species from a free molecule was checked against measurements, and such a one also has the error of the face's vacuum level. The lines are for this coverage, and include the field of the species in the other cells. In three PBEsol tests outside metals, a quarter of the coverage moved a line by 0.14 to 0.37 eV, or 14 to 27% of the species' change to the vacuum level. A line also depends on its structure: bonds 0.02 Å shorter moved one molecule's Hf 4f by 0.22 eV.", "substrate": {"about": "Its own lines are of a hole on one atom near the clean slab's middle, which is only 5 Å under its outermost atoms, moved by their initial-state shifts to the mean of that element's atoms there.", "binding_energy_eV": {"Hf 4f7/2": {"r²SCAN": 22.11, "HSE06": 22.1, "PBEsol": 21.76}, "O 1s": {"r²SCAN": 536.05, "HSE06": 536.04, "PBEsol": 536.18}}, "standard_deviation_of_those_atoms'_levels_in_r²SCAN_eV": {"Hf": 0.02, "O": 0.19}, "electronic_permittivity_in_the_slab's_middle_in_r²SCAN": 4.2, "change_of_the_vacuum_level_from_the_clean_face's_in_r²SCAN_eV": -1.32}, "lines": [{"line": "O 1s", "atom": "O1", "which_is": "O in C5H7O2, bonded to C, and to 2 Hf of the surface", "atoms_like_it_with_itself": 1, "bond_lengths_ang": {"C": [1.29], "surface Hf": [2.2, 2.33]}, "height_over_the_clean_face's_outermost_heavy_atom_ang": 0.5, "binding_energy_eV": {"r²SCAN": 538.25, "HSE06": 538.24, "PBEsol": 538.31}, "shifts": [{"from": "the substrate's own line", "eV": {"r²SCAN": 2.2, "HSE06": 2.19, "PBEsol": 2.13}, "initial-state_part_in_r²SCAN_eV": 1.58, "final-state_part_in_r²SCAN_eV": 0.62}, {"from": "free Hacac's O bonded to C", "eV": {"r²SCAN": 1.04, "HSE06": 1.05, "PBEsol": 0.98}, "initial-state_part_in_r²SCAN_eV": 2.42, "final-state_part_in_r²SCAN_eV": -1.38}], "in_r²SCAN": {"bader_charge_without_and_with_the_hole_e": [-1.25, -0.76], "species'_gain_of_bader_electrons_with_the_hole": 0.2, "correction_for_the_hole's_images_already_included_eV": 3.28}}, {"line": "C 1s", "atom": "C2", "which_is": "C in C5H7O2, bonded to O and 2 C", "atoms_like_it_with_itself": 2, "bond_lengths_ang": {"O": [1.29], "C": [1.39, 1.49]}, "height_over_the_clean_face's_outermost_heavy_atom_ang": 2.1, "doubt": "Its energy was slow to settle, probably as electrons drifted into a level that the hole pulls down. So every functional's value may include some or all of that transfer, and a measured line may be split, or lie higher. ", "binding_energy_eV": {"r²SCAN": 293.13, "HSE06": 293.4, "PBEsol": 293.04}, "shifts": [{"from": "free Hacac's C bonded to O and 2 C (the mean of 2 such atoms, at 292.87 eV in r²SCAN)", "eV": {"r²SCAN": 0.26, "HSE06": 0.35, "PBEsol": 0.19}, "initial-state_part_in_r²SCAN_eV": 1.76, "final-state_part_in_r²SCAN_eV": -1.5}], "in_r²SCAN": {"bader_charge_without_and_with_the_hole_e": [0.76, -0.42], "species'_gain_of_bader_electrons_with_the_hole": 0.26, "range_of_the_like_atoms'_initial-state_shifts_from_this_one_eV": [0.0, 0.06], "correction_for_the_hole's_images_already_included_eV": 3.39}}, {"line": "O 1s", "atom": "O3", "which_is": "O in C5H7O2, bonded to C, and to Hf of the surface", "atoms_like_it_with_itself": 1, "bond_lengths_ang": {"C": [1.29], "surface Hf": [2.14]}, "hydrogen_bonds": ["accepted from O, 1.76 Å from the H"], "height_over_the_clean_face's_outermost_heavy_atom_ang": 0.8, "binding_energy_eV": {"r²SCAN": 538.04, "HSE06": 538.03, "PBEsol": 538.09}, "shifts": [{"from": "the substrate's own line", "eV": {"r²SCAN": 1.99, "HSE06": 1.98, "PBEsol": 1.91}, "initial-state_part_in_r²SCAN_eV": 1.29, "final-state_part_in_r²SCAN_eV": 0.7}, {"from": "free Hacac's O bonded to C", "eV": {"r²SCAN": 0.83, "HSE06": 0.84, "PBEsol": 0.76}, "initial-state_part_in_r²SCAN_eV": 2.13, "final-state_part_in_r²SCAN_eV": -1.3}], "in_r²SCAN": {"bader_charge_without_and_with_the_hole_e": [-1.26, -0.75], "species'_gain_of_bader_electrons_with_the_hole": 0.2, "correction_for_the_hole's_images_already_included_eV": 3.29}}, {"line": "C 1s", "atom": "C4", "which_is": "C in C5H7O2, bonded to 3 H and C", "atoms_like_it_with_itself": 2, "bond_lengths_ang": {"H": [1.09, 1.09, 1.1], "C": [1.48]}, "height_over_the_clean_face's_outermost_heavy_atom_ang": 2.4, "binding_energy_eV": {"r²SCAN": 290.96, "HSE06": 291.01, "PBEsol": 290.91}, "shifts": [{"from": "free Hacac's C bonded to 3 H and C (the mean of 2 such atoms, at 291.05 eV in r²SCAN, which lie from 290.88 to 291.21)", "eV": {"r²SCAN": -0.09, "HSE06": -0.08, "PBEsol": -0.13}, "initial-state_part_in_r²SCAN_eV": 1.07, "final-state_part_in_r²SCAN_eV": -1.16}], "in_r²SCAN": {"bader_charge_without_and_with_the_hole_e": [-0.08, -1.18], "species'_gain_of_bader_electrons_with_the_hole": 0.13, "range_of_the_like_atoms'_initial-state_shifts_from_this_one_eV": [0.0, 0.19], "correction_for_the_hole's_images_already_included_eV": 3.48}}, {"line": "C 1s", "atom": "C5", "which_is": "C in C5H7O2, bonded to H and 2 C", "atoms_like_it_with_itself": 1, "bond_lengths_ang": {"H": [1.08], "C": [1.39, 1.4]}, "height_over_the_clean_face's_outermost_heavy_atom_ang": 2.6, "binding_energy_eV": {"r²SCAN": 290.53, "HSE06": 290.58, "PBEsol": 290.57}, "shifts": [{"from": "free Hacac's C bonded to H and 2 C", "eV": {"r²SCAN": 0.39, "HSE06": 0.42, "PBEsol": 0.33}, "initial-state_part_in_r²SCAN_eV": 1.59, "final-state_part_in_r²SCAN_eV": -1.2}], "in_r²SCAN": {"bader_charge_without_and_with_the_hole_e": [0.01, -1.29], "species'_gain_of_bader_electrons_with_the_hole": 0.17, "correction_for_the_hole's_images_already_included_eV": 3.46}}, {"line": "Hf 4f7/2", "atom": "Hf6", "which_is": "surface Hf bonded to 4 O, and to 2 O of the species", "atoms_like_it_with_itself": 1, "bond_lengths_ang": {"O": [1.92, 2.0, 2.11, 2.19], "species O": [2.14, 2.2]}, "height_over_the_clean_face's_outermost_heavy_atom_ang": -0.8, "binding_energy_eV": {"r²SCAN": 22.11, "HSE06": 22.1, "PBEsol": 21.76}, "shifts": [{"from": "the substrate's own line", "eV": {"r²SCAN": -0.01, "HSE06": 0.0, "PBEsol": 0.01}, "initial-state_part_in_r²SCAN_eV": -0.19, "final-state_part_in_r²SCAN_eV": 0.18}], "in_r²SCAN": {"bader_charge_without_and_with_the_hole_e": [2.59, 2.74], "correction_for_the_hole's_images_already_included_eV": 3.03}}, {"line": "O 1s", "atom": "O7", "which_is": "surface O bonded to H and 2 Hf", "atoms_like_it_with_itself": 1, "bond_lengths_ang": {"H": [0.98], "Hf": [2.07, 2.21]}, "hydrogen_bonds": ["donated to O, 1.76 Å from the H"], "height_over_the_clean_face's_outermost_heavy_atom_ang": 0.0, "binding_energy_eV": {"r²SCAN": 537.4, "HSE06": 537.39, "PBEsol": 537.39}, "shifts": [{"from": "the substrate's own line", "eV": {"r²SCAN": 1.35, "HSE06": 1.35, "PBEsol": 1.21}, "initial-state_part_in_r²SCAN_eV": 0.47, "final-state_part_in_r²SCAN_eV": 0.88}], "in_r²SCAN": {"bader_charge_without_and_with_the_hole_e": [-1.37, -0.83], "correction_for_the_hole's_images_already_included_eV": 3.07}}, {"line": "Hf 4f7/2", "atom": "Hf8", "which_is": "surface Hf bonded to 6 O, and to O of the species", "atoms_like_it_with_itself": 1, "bond_lengths_ang": {"O": [2.01, 2.04, 2.1, 2.14, 2.18, 2.61], "species O": [2.33]}, "height_over_the_clean_face's_outermost_heavy_atom_ang": -1.1, "binding_energy_eV": {"r²SCAN": 22.06, "HSE06": 22.06, "PBEsol": 21.72}, "shifts": [{"from": "the substrate's own line", "eV": {"r²SCAN": -0.05, "HSE06": -0.04, "PBEsol": -0.04}, "initial-state_part_in_r²SCAN_eV": -0.14, "final-state_part_in_r²SCAN_eV": 0.09}], "in_r²SCAN": {"bader_charge_without_and_with_the_hole_e": [2.62, 2.76], "correction_for_the_hole's_images_already_included_eV": 2.98}}, {"line": "Hf 4f7/2", "atom": "Hf9", "which_is": "surface Hf bonded to 6 O", "atoms_like_it_with_itself": 1, "bond_lengths_ang": {"O": [2.04, 2.05, 2.05, 2.12, 2.21, 2.22]}, "height_over_the_clean_face's_outermost_heavy_atom_ang": -0.9, "binding_energy_eV": {"r²SCAN": 22.02, "HSE06": 22.02, "PBEsol": 21.68}, "shifts": [{"from": "the substrate's own line", "eV": {"r²SCAN": -0.09, "HSE06": -0.08, "PBEsol": -0.07}, "initial-state_part_in_r²SCAN_eV": -0.25, "final-state_part_in_r²SCAN_eV": 0.16}], "in_r²SCAN": {"bader_charge_without_and_with_the_hole_e": [2.63, 2.77], "correction_for_the_hole's_images_already_included_eV": 2.97}}], "agreement_of_the_functionals": {"shifts_whose_sign_they_agree_on": 7, "shifts_whose_sign_they_disagree_on": 0, "other_shifts_within_0.1_eV_of_zero_in_one_or_more": 4, "their_mean_span": "0.07 eV, or 10% of the shifts' mean size"}, "clean_face's_top_atoms'_binding_energies_in_r²SCAN_eV": ["O bonded to 2 Hf, 0.3 Å deep: 535.15", "Hf bonded to 5 O, 0.9 Å deep: 22.14", "Hf bonded to 6 O, 1.1 Å deep: 21.97", "O bonded to 3 Hf, 1.7 Å deep: 536.33", "O bonded to 4 Hf, 2.0 Å deep: 536.36", "O bonded to 4 Hf, 2.6 Å deep: 536.13"], "structure": {"about": "In Å, with z along the outward normal. The atoms with lines are numbered, and the rest of the species and the slab's nearest atoms follow.", "cell_ang": [[10.179, 0.0, 0.0], [0.0, 10.368, 0.0], [0.0, 0.0, 24.0]], "atoms": ["O1 0.00 0.00 0.00", "C2 2.00 1.30 1.55", "O3 2.21 1.43 0.29", "C4 -1.10 -0.88 1.90", "C5 0.88 0.65 2.07", "Hf6 0.81 1.56 -1.32", "O7 -5.75 0.09 -0.52", "Hf8 -1.21 -1.19 -1.60", "Hf9 -4.14 1.31 -1.42", "C -0.04 -0.03 1.29", "C 3.06 1.87 2.44", "H -0.94 -1.91 1.57", "H -2.07 -0.57 1.50", "H -1.10 -0.82 2.98", "H 0.78 0.59 3.15", "H 3.15 2.94 2.22", "H 2.85 1.71 3.49", "H 4.02 1.42 2.18", "H -6.43 0.67 -0.14", "O -0.32 2.84 -0.45", "O 2.28 2.65 -2.14", "O -2.58 0.09 -0.88", "O -2.62 -2.52 -2.24", "O -5.22 2.79 -0.53", "O -2.82 2.68 -2.17", "Hf -5.94 -1.54 -1.77", "O -0.20 -2.70 -0.55", "O 0.35 -0.08 -2.56", "O -4.59 -0.24 -2.80", "O -1.91 -0.49 -3.55", "O -0.11 2.44 -3.10", "O -5.16 2.31 -3.12", "O 0.12 -2.80 -3.15", "O -5.03 -2.85 -0.57", "O -7.05 -0.42 -3.38", "Hf -1.37 3.98 -1.69", "Hf 1.47 3.47 -3.99", "Hf -3.65 3.46 -3.99", "Hf -3.51 -1.65 -4.07", "Hf -5.85 0.85 -4.38", "Hf -6.42 3.93 -1.63", "Hf -0.76 0.91 -4.37"]}, "run_times": ["the ground state of a slab in VASP, in PBEsol and then r²SCAN and then HSE06, with its answer to a field (111 atoms): 1,647 s on 16 vCPUs (Intel Xeon).", "a core hole of a slab in VASP, in PBEsol and then r²SCAN and then HSE06, 9 runs (111 atoms): 1,210 to 1,616 s each on 16 vCPUs (AMD EPYC, Intel Xeon)."]}